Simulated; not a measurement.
{"formula": "CsSmCdSe3", "space_group": "Cmcm", "property": "electronic permittivity and Born charges", "method": {"name": "HSE06 perturbation theory, with the ions held, on the structure from r²SCAN+rVV10", "program": "our DFT code", "known_error": "In our tests of HSE06 on 19 crystals without moments, the electronic permittivity was typically 2% from the measured one, and at worst 35% too low, but no tested crystal had 4f in the core."}, "notes": ["The structure's stability wasn't tested in HSE06.", "The remaining notes are on the crystal's structure and ground state.", "Sm is calculated as trivalent, with its 4f electrons held in the core, so their moment and levels are left out. Its PAW file is pslibrary's, regenerated with an added f projector that was set by agreement with VASP.", "Sm's empty 4f level may really lie below the conduction band, and narrow the gap.", "The gap in r²SCAN+rVV10 is usually too narrow, unless a real 4f level lies inside it."], "caution": "Some of these results are doubtful; see the notes after them.", "structure": {"cell": {"a": 4.306, "b": 15.795, "c": 11.225}, "sites": [["Cs", "4c", 0, 0.2572, 0.25], ["Sm", "4a", 0, 0, 0], ["Cd", "4c", 0, 0.5419, 0.25], ["Se", "4c", 0, 0.9399, 0.25], ["Se", "8f", 0, 0.3771, 0.5483]], "relaxed_in": "r²SCAN+rVV10", "starting_structure": "a measured one from the Crystallography Open Database"}, "values": {"electronic_permittivity": null, "refractive_index": null, "principal_refractive_indices": null, "birefringence": null, "reflectance_below_the_gap": null, "electronic_polarisability_Å3_per_formula_unit": null, "electronic_permittivity_tensor": null, "born_charges_e": null}, "ground_state": {"method": "r²SCAN+rVV10", "program": "our DFT code", "energy_above_hull_meV_per_atom": 0, "magnetic_order_without_4f_moments": "none"}, "notes_on_the_results": {"notes": ["The numbers that follow are only as calculated, and are too unsure to count as results. The response to a field didn't converge with the k-points of our usual mesh, and a run on a finer one gave no result.", "Electronic permittivity ε∞, with the ions held: 5.23 along a, 4.07 along b and 5.33 along c, with a mean of 4.87. Well below the gap and above the vibrations, the mean gives a refractive index of 2.208, and the birefringence is 0.291.", "Born charges in e, as means over directions: Cs +1.44 (principal values +1.14, +1.31 and +1.86), Sm +3.61 (principal values +1.83, +4.42 and +4.60), Cd +1.59 (principal values +0.91, +1.91 and +1.95), Se1 −2.28 (principal values −3.27, −2.29 and −1.27), Se2 −2.18 (principal values −2.68, −2.23 and −1.64)."]}, "run_times": {"this_property": ["Our DFT code, HSE06 single point (12 atoms, 12 k-points): 64 s on 16 vCPUs (AMD EPYC).", "Our DFT code, HSE06 DFPT permittivity and Born charges with their ground state (12 atoms, 12 k-points): 18 min on 16 vCPUs (AMD EPYC).", "Our DFT code, r²SCAN DFPT permittivity and Born charges with their ground state (12 atoms, 12 k-points): 3.9 min on 4 vCPUs (AMD EPYC).", "Our DFT code, r²SCAN DFPT permittivity and Born charges with their ground state (12 atoms, 40 k-points, 80-point k-mesh for the field's response in a reduced basis): 2.4 min on 16 vCPUs (AMD EPYC).", "Our DFT code, HSE06 DFPT permittivity and Born charges with their ground state, unfinished (12 atoms, 81 k-points): 10 h on 32 vCPUs (AMD EPYC).", "Together these used 326 vCPU-hours."]}}